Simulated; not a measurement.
{"formula": "Sn2ClF3", "space_group": "P2_1/m", "property": "band gap", "method": {"name": "HSE06, without phonons or spin–orbit coupling, but for the values that name the coupling", "program": "dft", "known_error": "In our tests on 31 oxides and halides of Zn, Cd, Ga, In, Ge, Sn or Sb, HSE06's gap was nearly always narrower than the measured one, by 0.55 eV on average."}, "notes": ["The change that spin–orbit coupling makes to the gap is from HSE06 made self-consistent with it.", "Coordinates of k are in the reciprocal axes of the conventional cell."], "values": {"band_gap_eV": 3.95, "gap_type": "indirect, but nearly direct", "valence_top_at": "zone-boundary point k = (0, 0, 0.5)", "conduction_bottom_at": "Γ", "least_direct_gap_eV": 3.97, "least_direct_gap_at": "Γ", "band_gap_with_spin_orbit_eV": 3.94, "least_direct_gap_with_spin_orbit_eV": 3.95}, "structure": {"cell": {"a": 4.309, "b": 8.29, "c": 6.89, "beta": 101.22}, "sites": [["Sn", "4f", 0.2151, 0.0221, 0.269], ["Cl", "2e", 0.4573, 0.25, 0.0199], ["F", "2e", 0.2069, 0.25, 0.4057], ["F", "4f", 0.288, 0.5389, 0.5923]], "relaxed_in": "r²SCAN+rVV10", "starting_structure": "a calculated one from the Alexandria database"}, "ground_state": {"method": "r²SCAN+rVV10", "program": "dft", "energy_above_hull_meV_per_atom": 33, "band_gap_eV": 3.32, "band_gap_with_spin_orbit_eV": 3.31, "magnetic_order": "none"}, "notes_on_the_results": {"notes": ["The remaining notes are on the crystal's structure and ground state.", "The crystal lies 33 meV per atom above another structure of this formula, one from the Materials Project in space group P2_13."]}, "run_times": {"this_property": ["HSE06 single point with band energies, 2 runs (12 atoms): 11 s (20 k-points, bands at 2 k-points) and 24 s (24 k-points, bands at 4 k-points) on 16 vCPUs (Intel Xeon).", "HSE06+SOC single point with band energies (12 atoms, 20 k-points, bands at 2 k-points): 59 s on 16 vCPUs (Intel Xeon).", "Together these used 25 vCPU-minutes."]}}